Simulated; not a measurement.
{"material": "HfO2 with Ta on 12.5% of the cation sites and N on 6.25% of the anion sites, stress-free", "series": ["Fluorite oxides with 4 Ta on cation sites and 4 N on anion sites, in a cell of 32 formula units, stress-free: the host changes", "HfO2 with 4 X on cation sites and 4 N on anion sites, in a cell of 32 formula units, stress-free: the element X changes", "HfO2 with n Ta on cation sites and n N on anion sites, in a cell of 32 formula units, stress-free: the number n changes"], "method": "Plane-wave PAW DFT in our DFT code, with static nuclei, in a neutral periodic cell of 32 formula units, Hf28Ta4O60N4. Structures were searched with the learned potential PET-MAD, which also proposed the steps, and relaxed on r²SCAN+rVV10's forces at the k-point (¼, ¼, ¼). Values in r²SCAN, PBEsol and LDA are each relaxed again in that functional, on its own lattice, and HSE06's are single points on the r²SCAN+rVV10 structures. Energies, gaps and charges are taken on four k-points that include Γ, after a search for lower electronic states, which also tries spin in the main method, and in the others if the gap is narrow. A gap is between the last filled and the first empty level there, a defect's included. The smooth cutoff is centred at 570 eV, or 510 eV in HSE06. The cell's edges are free and its angles held. The polar phase's long axis is a, its polar and spacer layers alternate along b, and its polar axis is c. Space groups are those of the pure oxides. The starting state was tested for a plateau by relaxing its atoms further, towards 0.001 eV/Å, and then its cell if they moved, and any fall of over 0.5 meV per formula unit was kept. The reversed states and any minimum on a route weren't tested so. The cations are in one fixed quasi-random arrangement. Coordinations are Hoppe's effective ones, with their weighted bond lengths. The dopants' and vacancies' sites aren't searched again in the reversed state, so it can differ in energy. Uniform reversal is a climbing elastic band on which the rows of anions along c are held in step, as is the ions' net shift along a and b. The atoms are otherwise free. A barrier is its top over the starting state. That top wasn't tested for a second unstable direction, so a lower way may lie beside it. The polarisation is half the charge that a reversal moves along c, by Berry phases. Those phases, and the images' and the reversed state's energies, are at (¼, ¼, ¼). The steepest slope is the field along c at which the band's own path would run downhill throughout. Nothing is relaxed in a field, so it only estimates the intrinsic coercive field. Real films switch by nuclei and moving walls, at lower fields. The free path holds no atoms, and its barrier depends on the cell's size. It was searched with PET-MAD, on which its way between the saddles rests. The other methods have only the saddle that is highest in the main one.", "known_errors": ["The checks against measurements give mean differences, for r²SCAN+rVV10 unless another method is named. Our marks were set beforehand. A value's is in brackets, and changes between compositions or stresses have to be within 50% of their size, with 80% going the right way.", "The polarisation by the tetragonal route, against spontaneous ones inferred from Y-doped HfO2 films: 12% off on 3 values (mark 20%). This met our marks.", "That polarisation, against √3 times the remanent one of (111) HfO2 films with Ce, Y or Zr: 2.1 times as large on 5 values (mark 20%); the changes are 46% off; 2 of 2 go the right way. This missed our marks. A remanent value counts only the part of a film that is polar and switches.", "The steepest slope of a uniform reversal's energy against its polarisation, on the route where it's least, against the coercive fields along c of (111) HfO2 films with Ce, Y or Zr: 7.7 times as large on 5 values (mark 50%). This missed our marks. Films switch by nuclei and moving walls.", "Barriers have no measured values. Other dopants weren't checked, nor the effects of vacancies or strain.", "VASP's r²SCAN+rVV10 differs by 4% on 22 barriers (of 74 meV per formula unit on average).", "In undoped crystals, on 24 barriers (of 106 meV per formula unit on average), the differences from the RPA are 5% for r²SCAN+rVV10, 7% for r²SCAN, 5% for PBEsol, 9% for LDA and 12% for HSE06.", "The free path is searched twice, the second time harder, and the lower sound one is kept. ", "Our DFT code warns that the Berry phases' mesh is coarse, but 2×2×4 k-points changed 15 polarisations by 0.3% at most.", "Another quasi-random arrangement of the dopants changed 48 uniform barriers by 11% on average, and 37 meV per formula unit at most."], "starting_state": {"r²SCAN+rVV10": {"a_b_c_A": [5.22, 4.999, 5.038], "volume_per_cation_site_A3": 32.87, "by_element": {"Ta": {"coordination": 6.6, "bond_A": 2.07, "bader_charge_e": 2.93}, "Hf": {"coordination": 6.8, "bond_A": 2.133, "bader_charge_e": 2.72}, "O": {"coordination": 3.4, "bond_A": 2.124, "bader_charge_e": -1.35}, "N": {"coordination": 3.8, "bond_A": 2.098, "bader_charge_e": -1.64}}, "mean_anion_shifts_from_fluorite_A": {"tetragonal_along_a": 0.353, "polar_along_c": 0.286, "antipolar_along_c": 0.285}}, "gap_eV": {"r²SCAN+rVV10": 3.53, "HSE06": 4.47}}, "uniform_reversal": {"by the tetragonal structure": {"motion": "The threefold oxygens go back through their fluorite sites, and the same layers end polar.", "barrier_meV_per_formula_unit": {"r²SCAN+rVV10": 82.1, "r²SCAN": 74.4, "PBEsol": 79.4, "LDA": 93.5, "HSE06": 71.7}, "polarisation_uC_per_cm2": {"r²SCAN+rVV10": 54.6, "r²SCAN": 52.6, "PBEsol": 55.2, "LDA": 57.6}, "steepest_slope_as_a_field_there_and_back_MV_per_cm": {"r²SCAN+rVV10": [16.8, 17.7], "r²SCAN": [14.6, 16.1], "PBEsol": [16.1, 17.3], "LDA": [19.3, 20.2]}, "reversed_state's_energy_meV_per_formula_unit": {"r²SCAN+rVV10": -0.3, "r²SCAN": -0.5, "PBEsol": -0.4, "LDA": -0.4}, "r²SCAN+rVV10": {"tetragonal_minimum": "a distorted one, in which only 61% of the Hf and Zr that could have eight bonds keep them", "anions'_mean_travel_against_the_cations_A": 0.572, "effective_charge_of_an_anion_over_that_travel_e": -1.96, "images": {"charge_switched_uC_per_cm2": [0.0, 8.9, 18.4, 28.2, 37.6, 48.0, 56.5, 65.6, 75.5, 85.2, 93.7, 101.7, 109.3], "energy_meV_per_formula_unit": [0.0, 15.1, 47.2, 73.6, 82.3, 73.1, 63.4, 69.7, 75.4, 66.1, 40.7, 12.6, -0.3], "largest_force_left_eV_per_A": 0.03}}, "top": {"r²SCAN+rVV10": {"a_b_c_A": [5.231, 5.049, 5.05], "volume_per_cation_site_A3": 33.34, "by_element": {"Ta": {"coordination": 5.3, "bond_A": 2.002, "bader_charge_e": 2.9}, "Hf": {"coordination": 6.3, "bond_A": 2.124, "bader_charge_e": 2.73}, "O": {"coordination": 3.1, "bond_A": 2.109, "bader_charge_e": -1.36}, "N": {"coordination": 3.2, "bond_A": 2.067, "bader_charge_e": -1.65}}, "mean_anion_shifts_from_fluorite_A": {"tetragonal_along_a": 0.332, "polar_along_c": 0.091, "antipolar_along_c": 0.096}}, "gap_eV": {"r²SCAN+rVV10": 3.56, "HSE06": 4.51}}}, "with the layers changing roles": {"motion": "The spacer layers turn polar as the polar ones turn into spacers. Halfway is the Pbcn structure, or the tetragonal one where the antipolar shift vanishes.", "barrier_meV_per_formula_unit": {"r²SCAN+rVV10": 93.6, "r²SCAN": 67.4, "PBEsol": 97.0, "HSE06": 59.2}, "HSE06_along_the_band": {"about": "The r²SCAN+rVV10 top is image 9, where the start is 0. HSE06 was run on each inner image whose r²SCAN+rVV10 energy over the start is positive and exceeds 80% of HSE06's at that top, and its highest counts as its top. Its own path wasn't relaxed.", "energy_by_image_meV_per_formula_unit": {"2": 30.6, "3": 43.7, "4": 40.1, "5": 16.1, "6": -4.6, "7": 13.4, "8": 40.0, "9": 55.8, "10": 59.2, "11": 45.1}}, "another_way": "In r²SCAN+rVV10 this band keeps an antipolar shift halfway, as the Pbcn structure does. A second band to the same state, begun by the tetragonal structure, has a barrier of 100.7 meV per formula unit.", "polarisation_uC_per_cm2": {"r²SCAN+rVV10": 56.5, "r²SCAN": 54.1, "PBEsol": 57.1, "LDA": 59.9}, "steepest_slope_as_a_field_there_and_back_MV_per_cm": {"r²SCAN+rVV10": [14.9, 11.6], "r²SCAN": [19.3, 17.6], "PBEsol": [15.1, 10.9]}, "reversed_state's_energy_meV_per_formula_unit": {"r²SCAN+rVV10": 38.6, "r²SCAN": 37.9, "PBEsol": 41.1, "LDA": 42.3}, "no_field": "In LDA the band takes another way, or is too irregular for one.", "antipolar_shift_near_halfway_A": {"r²SCAN+rVV10": 0.4, "r²SCAN": 0.4, "PBEsol": 0.4, "LDA": 0.02}, "r²SCAN+rVV10": {"anions'_mean_travel_against_the_cations_A": 0.575, "effective_charge_of_an_anion_over_that_travel_e": -2.02, "images": {"charge_switched_uC_per_cm2": [0.0, 10.7, 22.4, 33.8, 42.9, 52.9, 58.2, 62.6, 69.0, 75.4, 89.3, 102.2, 113.0], "energy_meV_per_formula_unit": [0.0, 16.5, 50.3, 75.8, 83.4, 73.1, 61.7, 71.9, 88.3, 93.8, 79.3, 51.8, 38.6], "largest_force_left_eV_per_A": 0.05}}, "top": {"r²SCAN+rVV10": {"a_b_c_A": [5.49, 4.984, 5.095], "volume_per_cation_site_A3": 34.85, "by_element": {"Ta": {"coordination": 5.4, "bond_A": 1.999, "bader_charge_e": 2.92}, "Hf": {"coordination": 5.8, "bond_A": 2.092, "bader_charge_e": 2.73}, "O": {"coordination": 2.9, "bond_A": 2.086, "bader_charge_e": -1.36}, "N": {"coordination": 2.6, "bond_A": 1.992, "bader_charge_e": -1.62}}, "mean_anion_shifts_from_fluorite_A": {"tetragonal_along_a": 0.483, "polar_along_c": -0.106, "antipolar_along_c": 0.314}}, "gap_eV": {"r²SCAN+rVV10": 3.6, "HSE06": 4.51}}}, "across the cation planes": {"motion": "The threefold oxygens go on through a plane of cations, by the Pbcm structure. That moves charge the opposite way to the other two routes.", "barrier_meV_per_formula_unit": {"r²SCAN+rVV10": 150.8, "r²SCAN": 160.2, "PBEsol": 151.5, "LDA": 152.9, "HSE06": 174.9}, "polarisation_uC_per_cm2": {"r²SCAN+rVV10": 67.8, "r²SCAN": 69.1, "PBEsol": 67.3, "LDA": 67.0}, "steepest_slope_as_a_field_there_and_back_MV_per_cm": {"r²SCAN+rVV10": [16.9, 17.3], "r²SCAN": [17.5, 17.8], "PBEsol": [17.5, 18.0], "LDA": [18.6, 19.0]}, "reversed_state's_energy_meV_per_formula_unit": {"r²SCAN+rVV10": 4.1, "r²SCAN": 4.5, "PBEsol": 3.6, "LDA": 3.3}, "r²SCAN+rVV10": {"anions'_mean_travel_against_the_cations_A": 0.683, "effective_charge_of_an_anion_over_that_travel_e": -2.04, "images": {"charge_switched_uC_per_cm2": [0.0, 8.7, 20.1, 34.0, 50.3, 68.5, 86.5, 102.7, 116.1, 126.9, 135.5], "energy_meV_per_formula_unit": [0.0, 11.0, 45.2, 92.3, 133.8, 150.9, 134.0, 94.5, 48.9, 15.2, 4.1], "largest_force_left_eV_per_A": 0.03}}, "top": {"r²SCAN+rVV10": {"a_b_c_A": [5.245, 4.94, 4.991], "volume_per_cation_site_A3": 32.33, "by_element": {"Ta": {"coordination": 5.8, "bond_A": 2.019, "bader_charge_e": 2.91}, "Hf": {"coordination": 6.2, "bond_A": 2.12, "bader_charge_e": 2.71}, "O": {"coordination": 3.0, "bond_A": 2.094, "bader_charge_e": -1.35}, "N": {"coordination": 3.8, "bond_A": 2.083, "bader_charge_e": -1.64}}, "mean_anion_shifts_from_fluorite_A": {"tetragonal_along_a": 0.36, "polar_along_c": 0.624, "antipolar_along_c": 0.624}}, "gap_eV": {"r²SCAN+rVV10": 3.52, "HSE06": 4.45}}}}, "easiest_uniform_route": {"r²SCAN+rVV10": "by the tetragonal structure", "r²SCAN": "with the layers changing roles", "PBEsol": "by the tetragonal structure", "HSE06": "with the layers changing roles"}, "lowest_free_path_found": {"search": "PET-MAD relaxed 14 paths, towards 3 reversed states. The one that was kept, by its r²SCAN+rVV10 top, began as the route across the cation planes, taken by single rows of oxygen. It has 3 high summits in PET-MAD, of which r²SCAN+rVV10 refined 1.", "barrier_meV_per_formula_unit": {"r²SCAN+rVV10": 60.6, "r²SCAN": 64.5, "PBEsol": 58.7, "LDA": 59.2}, "PET-MAD": {"deepest_well_on_the_way_under_both_polar_states_meV_per_formula_unit": 13}, "r²SCAN+rVV10": {"barrier_eV_per_cell": 1.94, "barrier_over_the_lowest_uniform_one": 0.74, "rows_of_oxygen_at_the_top": {"under a fifth of the way": 0, "on their way": 3, "over four fifths of the way": 5}}, "top": {"r²SCAN+rVV10": {"a_b_c_A": [5.212, 4.975, 5.037], "volume_per_cation_site_A3": 32.65, "by_element": {"Ta": {"coordination": 6.5, "bond_A": 2.065, "bader_charge_e": 2.93}, "Hf": {"bond_A": 2.131, "bader_charge_e": 2.71}, "O": {"coordination": 3.3, "bond_A": 2.12, "bader_charge_e": -1.35}, "N": {"coordination": 3.9, "bond_A": 2.089, "bader_charge_e": -1.64}}, "mean_anion_shifts_from_fluorite_A": {"tetragonal_along_a": 0.314, "polar_along_c": 0.813, "antipolar_along_c": 0.814}}, "gap_eV": {"r²SCAN+rVV10": 3.51, "HSE06": 4.46}}}, "changes": {"from": "HfO2, stress-free", "the barrier to uniform reversal by the tetragonal structure, in meV per formula unit": {"r²SCAN+rVV10": -3.5, "r²SCAN": -10.2, "PBEsol": -0.4, "LDA": 14.6, "HSE06": -8.5, "methods_agree_on_the_sign": "no"}, "the barrier to uniform reversal with the layers changing roles, in meV per formula unit": {"r²SCAN+rVV10": 0.8, "r²SCAN": 1.9, "HSE06": 7.2, "methods_agree_on_the_sign": "too close to tell among these, but there is no value in LDA"}, "the barrier to uniform reversal across the cation planes, in meV per formula unit": {"r²SCAN+rVV10": -16.9, "r²SCAN": -21.8, "PBEsol": -19.0, "LDA": -13.3, "HSE06": -25.2, "methods_agree_on_the_sign": "yes"}, "the barrier on the lowest free path found, in meV per formula unit": {"r²SCAN+rVV10": -0.3, "r²SCAN": -0.9, "PBEsol": -1.3, "LDA": -0.5, "methods_agree_on_the_sign": "too close to tell"}, "the polarisation that reverses by the tetragonal structure, in μC/cm²": {"r²SCAN+rVV10": 0.7, "r²SCAN": 0.4, "PBEsol": 0.8, "LDA": 0.7, "methods_agree_on_the_sign": "yes"}, "the polarisation that reverses across the cation planes, in μC/cm²": {"r²SCAN+rVV10": -0.4, "r²SCAN": -0.2, "PBEsol": -0.4, "LDA": -0.4, "methods_agree_on_the_sign": "too close to tell"}}, "r²SCAN+rVV10_structure_at_the_top_by_the_tetragonal_structure": {"cell_A": [[10.462, 0.0, 0.0], [0.0, 10.099, 0.0], [0.0, 0.0, 10.099]], "fractional_positions": {"Ta": "0.0176 0.9969 0.0181; 0.2590 0.5214 0.2799; 0.4997 0.5272 0.5332; 0.4944 0.7462 0.7543", "Hf": "0.0171 0.0027 0.5024; 0.9921 0.2258 0.2451; 0.9847 0.2429 0.7548; 0.0107 0.4818 0.0175; 0.0061 0.4957 0.5070; 0.9885 0.7371 0.2610; 0.9865 0.7460 0.7660; 0.2617 0.0073 0.2700; 0.2383 0.0044 0.7613; 0.2644 0.2591 0.0305; 0.2614 0.2521 0.5164; 0.2316 0.5066 0.7675; 0.2557 0.7492 0.0190; 0.2493 0.7467 0.5205; 0.4960 0.0042 0.0134; 0.5037 0.0069 0.5125; 0.5109 0.2590 0.2750; 0.4870 0.2544 0.7620; 0.5006 0.5105 0.0157; 0.5090 0.7467 0.2767; 0.7379 0.0006 0.2486; 0.7341 0.0071 0.7569; 0.7490 0.2487 0.0021; 0.7681 0.2323 0.4991; 0.7479 0.4952 0.2510; 0.7435 0.5025 0.7531; 0.7507 0.7526 0.0116; 0.7651 0.7377 0.5123", "O": "0.1523 0.1142 0.1278; 0.1164 0.1379 0.3799; 0.1451 0.1367 0.6344; 0.0814 0.1119 0.8781; 0.1026 0.3640 0.1520; 0.1813 0.4037 0.4110; 0.0837 0.3904 0.6576; 0.1587 0.3739 0.9058; 0.1562 0.6216 0.1516; 0.1074 0.6325 0.3920; 0.1364 0.6393 0.6467; 0.0902 0.6234 0.8968; 0.0898 0.8705 0.1482; 0.1677 0.8929 0.4056; 0.0826 0.8915 0.6582; 0.1638 0.8755 0.8983; 0.4026 0.1398 0.1449; 0.3641 0.1321 0.3925; 0.3935 0.1238 0.6406; 0.3378 0.1160 0.8974; 0.3467 0.3893 0.1684; 0.4315 0.3726 0.4230; 0.3317 0.3660 0.6651; 0.4118 0.3583 0.9174; 0.4012 0.6366 0.1480; 0.3399 0.6047 0.9090; 0.3412 0.8904 0.1317; 0.4098 0.8843 0.3854; 0.3397 0.8743 0.6453; 0.4148 0.8576 0.8954; 0.6448 0.1360 0.1319; 0.6113 0.1173 0.3806; 0.6431 0.1361 0.6279; 0.5900 0.1374 0.8842; 0.5942 0.3904 0.1501; 0.6767 0.3602 0.3819; 0.5795 0.3952 0.6531; 0.6562 0.4012 0.9045; 0.6492 0.6332 0.1427; 0.6098 0.6130 0.3932; 0.5850 0.6544 0.8998; 0.5866 0.8892 0.1559; 0.6591 0.8725 0.4083; 0.5752 0.8979 0.6691; 0.6669 0.9062 0.9185; 0.8638 0.1000 0.3759; 0.8966 0.1105 0.6252; 0.8342 0.1414 0.8609; 0.8497 0.3557 0.1470; 0.9297 0.3439 0.4036; 0.8326 0.3579 0.6455; 0.9055 0.3742 0.8934; 0.9014 0.6068 0.1310; 0.8577 0.6038 0.3832; 0.8957 0.6117 0.6334; 0.8352 0.6360 0.8744; 0.8301 0.8378 0.1815; 0.9244 0.8436 0.4255; 0.8267 0.8516 0.6741; 0.9159 0.8677 0.9259", "N": "0.3618 0.6251 0.3984; 0.3869 0.6234 0.6551; 0.6333 0.6418 0.6427; 0.8947 0.0958 0.1165"}}, "notes_on_the_results": {"doubts": ["In LDA the band with the layers changing roles settled on another way than in r²SCAN+rVV10, so its top (103.1 meV per formula unit) isn't counted as this route's barrier."]}, "run_times": ["tighter r²SCAN+rVV10 relaxations of the phases in our DFT code, 15 runs (96 atoms): 53 to 305 s each on 8 vCPUs (AMD EPYC, Intel Xeon).", "one route's r²SCAN+rVV10 relaxations and elastic bands in our DFT code, with starts and steps from PET-MAD, 5 runs (96 atoms): 1,028 to 1,966 s each on 8 vCPUs (Intel Xeon).", "a search for paths with PET-MAD, and its r²SCAN+rVV10 saddles in our DFT code, 2 runs (96 atoms): 1,106 to 1,749 s each on 16 vCPUs (Intel Xeon, Intel Xeon 6975P-C).", "r²SCAN+rVV10 single points in our DFT code, with a search for lower electronic states and Bader charges (96 atoms): 1,823 s on 16 vCPUs (Intel Xeon).", "the phases, bands and saddle relaxed again in r²SCAN, in our DFT code, with steps from PET-MAD (96 atoms): 2,668 s on 8 vCPUs (Intel Xeon).", "tighter r²SCAN relaxations of the phases in our DFT code (96 atoms): 423 s on 8 vCPUs (Intel Xeon).", "r²SCAN single points in our DFT code, with a search for lower electronic states (96 atoms): 844 s on 16 vCPUs (AMD EPYC 9755).", "the phases, bands and saddle relaxed again in PBEsol, in our DFT code, with steps from PET-MAD (96 atoms): 1,613 s on 8 vCPUs (AMD EPYC).", "tighter PBEsol relaxations of the phases in our DFT code (96 atoms): 231 s on 8 vCPUs (AMD EPYC).", "PBEsol single points in our DFT code, with a search for lower electronic states (96 atoms): 437 s on 16 vCPUs (Intel Xeon).", "the phases, bands and saddle relaxed again in LDA, in our DFT code, with steps from PET-MAD (96 atoms): 18,300 s on 8 vCPUs (Intel Xeon).", "tighter LDA relaxations of the phases in our DFT code (96 atoms): 185 s on 8 vCPUs (AMD EPYC).", "LDA single points in our DFT code, with a search for lower electronic states (96 atoms): 212 s on 8 vCPUs (Intel Xeon).", "HSE06 single points in our DFT code, with a search for lower electronic states (96 atoms): 3,885 s on 16 vCPUs (Intel Xeon).", "r²SCAN+rVV10 single points in our DFT code, with a search for lower electronic states and Berry phases (96 atoms): 1,515 s on 16 vCPUs (Intel Xeon).", "r²SCAN single points in our DFT code, with a search for lower electronic states and Berry phases (96 atoms): 1,871 s on 16 vCPUs (Intel Xeon).", "PBEsol single points in our DFT code, with a search for lower electronic states and Berry phases (96 atoms): 429 s on 16 vCPUs (AMD EPYC).", "LDA single points in our DFT code, with a search for lower electronic states and Berry phases (96 atoms): 707 s on 8 vCPUs (AMD EPYC).", "r²SCAN+rVV10 single points in our DFT code, with a search for lower electronic states, 3 runs (96 atoms): 117 to 186 s each on 16 vCPUs (AMD EPYC).", "HSE06 single points in our DFT code, with a search for lower electronic states (96 atoms): 96 s on one H100."]}